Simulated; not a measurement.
{"formula": "CuPtF6", "space_group": "P-1", "property": "magnetic ground state among collinear orders", "method": {"name": "r²SCAN", "program": "dft", "known_error": "On insulators without a U in our tests, it told rightly whether a magnet has a net moment or is an antiferromagnet in 124 of 135, missed measured ordered moments by 0.4 μB on average, and gave an order to 9 of 22 that really have none. Its competing phases and elements may have used any of our builds. Put on one zero, their energies agreed within 0.13 meV per atom in nine of ten, but about one magnetic run in fifty ended in another state."}, "notes": ["The moments are spins alone, and a site's is that within a sphere whose radius is about 0.4 of its atom's shortest bond.", "A label such as Cu2 counts that element's sites, in the structure's order.", "The values with spin–orbit coupling rest on a further run, with no atom moved and the spins started along c. All the others leave it out."], "caution": "Some of these results are doubtful; see the notes after them.", "values": {"magnetic_order": "ferromagnetic", "kind_of_order_is_decided_in_this_method": false, "net_moment_μB_per_formula_unit": 1.0, "magnetisation_T": 0.12, "site_moments_μB": {"Cu2": 0.77, "Cu1": 0.77, "F4": 0.05, "F2": 0.05, "F1": 0.03, "F6": 0.04}, "with_spin_orbit": {"sizes_of_spin_moments_μB": {"Cu": 0.77}, "net_spin_moment_μB_per_formula_unit": 0.99}, "without_it_on_the_same_k_points": {"sizes_of_spin_moments_μB": {"Cu": 0.77}, "net_spin_moment_μB_per_formula_unit": 1.0}, "list_of_orders_from_another_structure_or_filling": [{"order": "parallel spins with another filling of the orbitals", "energy_meV_per_magnetic_atom": -80}, {"order": "spins opposed in 2/3 of the Cu–Cu pairs at 4.95 Å and 2/3 at 5.40 Å", "energy_meV_per_magnetic_atom": -79}, {"order": "spins opposed in none of the Cu–Cu pairs at 4.95 Å and all at 5.40 Å", "energy_meV_per_magnetic_atom": -75}, {"order": "spins opposed in 2/3 of the Cu–Cu pairs at 4.95 Å and 1/3 at 5.40 Å", "energy_meV_per_magnetic_atom": -75}, {"order": "parallel spins", "energy_meV_per_magnetic_atom": 0}]}, "structure": {"cell": {"a": 4.906, "b": 4.918, "c": 9.628, "alpha": 75.64, "beta": 75.81, "gamma": 60.55}, "sites": [["Cu", "1a", 0, 0, 0], ["Cu", "1h", 0.5, 0.5, 0.5], ["Pt", "2i", 0.218, 0.2758, 0.2499], ["F", "2i", 0.0519, 0.7015, 0.8749], ["F", "2i", 0.1518, 0.4519, 0.6245], ["F", "2i", 0.1934, 0.911, 0.3706], ["F", "2i", 0.2527, 0.647, 0.1261], ["F", "2i", 0.4183, 0.9924, 0.8714], ["F", "2i", 0.4983, 0.2439, 0.3734]], "relaxed_in": "r²SCAN", "starting_structure": "a calculated one from the Alexandria database"}, "ground_state": {"method": "r²SCAN", "program": "dft", "energy_above_hull_meV_per_atom": 0}, "notes_on_the_results": {"notes": ["By their coarse meshes of k-points, the list's energies can be several meV off.", "The runs in the list of orders may have had another structure, spin state or filling of the orbitals than the ground state, so their energies needn't measure the coupling of its spins.", "The starting structure has space group R-3 with 8 atoms in the primitive cell.", "The magnetic order is undecided, since an order that lay near or below parallel spins in rougher runs has no final run on this structure. The values are for the lowest that has one.", "This is the lowest state found from 22 collinear starts and from another calculation's result. The list's distances and energies, per Cu, are from rougher runs with fewer k-points, on the structure to which parallel spins first relaxed. The list leaves out further states. In the list, the state at 0 is a metal.", "Parallel spins end 205 meV per Cu lower from a later start than from an earlier one, which may come from another structure, other moments or another filling of the orbitals.", "Another order, which lay 75 meV per Cu below parallel spins in the rougher runs, has no final run on this state's structure.", "Without a U, the gap in r²SCAN of a compound with moments on an open d shell can be several times too narrow.", "The search for the ground state also went on from the structure and moments of another calculation of this crystal, which had ended lower than its usual starts, and whose times aren't counted here. That calculation began from the measured structure."]}}